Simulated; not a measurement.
{"formula": "SrFeAl4", "space_group": "Pmma", "property": "Bader charges", "method": {"name": "r²SCAN, with Bader's analysis of the density", "program": "our DFT code", "known_error": "In our tests on over 100 crystals, our DFT code's and VASP's mean charges of an element differed by 0.01 e in the median, and by about 0.3 e at most, in perchlorates, where our DFT code's match a calculation with all the electrons."}, "notes": ["Sites are numbered by element in the order of the structure's list, and are given only where an element's atoms differ by 0.05 e or more.", "A Bader charge is not an oxidation state: in a salt it's usually smaller, and in an alloy it also counts how the atoms share the space.", "Our own script averages the atoms' charges, and gives any maximum of the density on a bond between two like atoms of a non-metal or metalloid to those atoms.", "Electrons between the atoms, as in an electride, count as an atom's unless the density has a maximum there.", "The remaining notes are on the crystal's structure and ground state.", "r²SCAN puts the magnetic metals Cr, Fe and Co too low in energy beside many of their compounds, so one that has been made can seem unstable, most of all where that element is among its competing phases.", "r²SCAN can give a metal moments that are too large, or that the real one lacks, and can choose the wrong order."], "values": {"mean_charges_e": {"Sr": 1.28, "Fe": -3.83, "Al": 0.64}, "charges_of_unlike_sites_e": {"Al1": 1.31, "Al2": 0.49, "Al3": 0.38}, "mean_basin_volumes_Å3": {"Sr": 19.6, "Fe": 31.5, "Al": 16.3}}, "structure": {"cell": {"a": 7.909, "b": 3.949, "c": 7.438}, "sites": [["Sr", "2e", 0.25, 0, 0.397], ["Fe", "2e", 0.25, 0, 0.8294], ["Al", "2a", 0, 0, 0], ["Al", "2f", 0.25, 0.5, 0.0513], ["Al", "4j", 0.0712, 0.5, 0.7312]], "relaxed_in": "r²SCAN", "starting_structure": "a calculated one from the Alexandria database"}, "ground_state": {"method": "r²SCAN", "program": "our DFT code", "energy_above_hull_meV_per_atom": 50, "magnetic_order": "antiferromagnetic"}, "run_times": {"this_property": ["Our DFT code, r²SCAN single point with Bader charges (24 atoms, 200 k-points, spin-polarised): 56 s on 16 vCPUs (AMD EPYC)."]}}